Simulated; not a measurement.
{"formula": "C26H20N4O18Tb2", "space_group": "P-1", "property": "Bader charges", "method": {"name": "r²SCAN+rVV10, with Bader's analysis of the density", "program": "our DFT code", "known_error": "In our tests on ten compounds of lanthanides with 4f in the core, our DFT code's charge on the lanthanide was 0.03 to 0.08 e higher than VASP's, and no other element's differed by more."}, "notes": ["Sites are numbered by element in the order of the structure's list, and are given only where an element's atoms differ by 0.05 e or more.", "A Bader charge is not an oxidation state: in a salt it's usually smaller, and in an alloy it also counts how the atoms share the space.", "Our own script averages the atoms' charges, and gives any maximum of the density on a bond between two like atoms of a non-metal or metalloid to those atoms.", "The remaining notes are on the crystal's structure and ground state.", "Tb is calculated as trivalent, with its 4f electrons held in the core, so their moment and levels are left out. Its PAW file is pslibrary's, regenerated with an added f projector that was set by agreement with VASP.", "Tb's filled 4f level can really lie above the anions' bands, and narrow the gap greatly.", "The gap in r²SCAN+rVV10 is usually too narrow, unless a real 4f level lies inside it."], "structure": {"cell": {"a": 8.231, "b": 9.695, "c": 9.79, "alpha": 101.66, "beta": 108.87, "gamma": 101.38}, "sites": [["N", "2i", 0.1344, 0.3326, 0.0051], ["N", "2i", 0.2678, 0.0587, 0.3441], ["H", "2i", 0.0557, 0.1208, 0.0129], ["H", "2i", 0.1467, 0.0188, 0.4917], ["H", "2i", 0.2064, 0.5398, 0.9819], ["H", "2i", 0.2173, 0.6457, 0.2163], ["H", "2i", 0.2541, 0.5975, 0.6902], ["H", "2i", 0.279, 0.7645, 0.774], ["H", "2i", 0.3498, 0.8216, 0.0944], ["H", "2i", 0.3773, 0.4653, 0.8216], ["H", "2i", 0.3788, 0.2035, 0.752], ["H", "2i", 0.3832, 0.0885, 0.1908], ["Tb", "2i", 0.0967, 0.3487, 0.3299], ["C", "2i", 0.0804, 0.7167, 0.429], ["C", "2i", 0.1324, 0.1901, 0.9685], ["C", "2i", 0.1726, 0.818, 0.3621], ["C", "2i", 0.191, 0.9671, 0.4073], ["C", "2i", 0.2075, 0.9805, 0.8344], ["C", "2i", 0.2204, 0.1413, 0.8783], ["C", "2i", 0.2207, 0.4306, 0.9532], ["C", "2i", 0.233, 0.7625, 0.2511], ["C", "2i", 0.311, 0.3859, 0.8637], ["C", "2i", 0.3125, 0.2407, 0.8254], ["C", "2i", 0.306, 0.8585, 0.1848], ["C", "2i", 0.3232, 0.0062, 0.2332], ["C", "2i", 0.4879, 0.5059, 0.576], ["O", "2i", 0.01, 0.7704, 0.5151], ["O", "2i", 0.0452, 0.3749, 0.0873], ["O", "2i", 0.0652, 0.8931, 0.8256], ["O", "2i", 0.0778, 0.5842, 0.3932], ["O", "2i", 0.2146, 0.6603, 0.7567], ["O", "2i", 0.2911, 0.2, 0.3898], ["O", "2i", 0.329, 0.4755, 0.5696], ["O", "2i", 0.3351, 0.9455, 0.8093], ["O", "2i", 0.3737, 0.4555, 0.3076]], "relaxed_in": "r²SCAN+rVV10", "starting_structure": "a measured one from the Crystallography Open Database"}, "values": {"mean_charges_e": {"N": -0.72, "H": 0.24, "Tb": 2.33, "C": 0.55, "O": -1.15}, "charges_of_unlike_sites_e": {"H1": 0.17, "H2": 0.16, "H3": 0.16, "H4": 0.13, "H5": 0.63, "H6": 0.64, "H7": 0.11, "H8": 0.13, "H9": 0.1, "H10": 0.15, "C1": 1.78, "C2": 0.42, "C3": 0.02, "C4": 0.45, "C5": 1.78, "C6": 0.01, "C7": 0.43, "C8": -0.01, "C9": 0.03, "C10": -0.01, "C11": 0.03, "C12": 0.44, "C13": 1.76, "O1": -1.28, "O2": -0.7, "O3": -1.29, "O4": -1.3, "O5": -1.28, "O6": -0.7, "O7": -1.28, "O8": -1.25, "O9": -1.27}, "mean_basin_volumes_Å3": {"N": 9.3, "H": 4.8, "Tb": 13.3, "C": 9.1, "O": 15.5}}, "ground_state": {"method": "r²SCAN+rVV10", "program": "our DFT code", "energy_above_hull_meV_per_atom": 280, "magnetic_order_without_4f_moments": "none"}, "notes_on_the_results": {"notes": ["The basins leave out 2% of the cell, where the density is under 0.001 electrons per bohr³."]}, "run_times": {"this_property": ["Our DFT code, r²SCAN+rVV10 single point with Bader charges (70 atoms, 72 k-points): 72 s on 16 vCPUs (AMD EPYC)."]}}